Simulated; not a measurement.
{"material": "amorphous SiO₂/largely crystalline HfO₂ with an oxide layer of 75% Th and 25% Mo", "family": "dipole layers between amorphous silica and largely crystalline hafnia", "design": {"dopant": "Mo", "codopant": "Th", "share": 75}, "added_cations_1e14_per_cm2": {"Mo": 1.81, "Th": 5.44}, "method": "Learned potentials made this structure. NEP89 quenched the two films, and PET-MAD relaxed them, and then, with every mass set to 25 u, melted the middle of the stack at 5000 K, held it at 3200 K for 4.5 ps, cooled it to 1400 K in 9 ps and then to 100 K, and relaxed it. r²SCAN at 500 eV (PAW, Γ point, dipole correction) then relaxed it for up to 12 steps, towards 0.12 eV/Å. Atoms tagged 0 stayed where the potentials put them, and those tagged 2 moved as one body. The undoped stacks' and crystalline oxides' values were calculated beforehand in the DFT code, with the same PAW files. A threshold shift is the vacuum step of a blank, which is the same stack with a layer of HfO₂, less this stack's.", "check_against_measurements": "This method missed its check: for six elements, differences between mean shifts were 0.32 V off, where 0.25 was allowed and predicting no change gives 0.44. That supports a large change's direction, and not its size. The other quantities are unchecked. No measured shift was compared for Mo. No measured shift was compared for Th.", "limits": "There is no silicon channel, gate metal or fixed charge, and the layer was put at the interface by hand. The potentials have no explicit long-range electrostatics. PET-MAD's energies favour large dipoles more than r²SCAN's do, so it probably exaggerates differences between layers. The slab's free faces can set its gap. The melt's height is fixed by an assumed volume for each oxide, which the added thickness mostly repeats.", "note": "This is one small glass. Its step scatters from glass to glass by 0.6 to 1.2 V, depending on the layer, so only the mean of many is a prediction. A state's shares are as the DFT code divides it among the atoms, and another division would give other shares.", "zero_of_the_shifts": "The blank only adds HfO₂ to HfO₂, which should shift nothing, yet its vacuum step lies 0.26 ± 0.05 V from that of the stack with no layer, for an unknown cause. So the zero of these shifts is unsure by about that much, and those from the blank were mostly more negative than the measured ones.", "threshold_shift_of_all_cells_V": {"mean": -0.302, "standard_error": 0.068, "cells": 125, "mean_from_the_stack_with_no_layer": -0.033}, "r2SCAN": {"vacuum_step_hafnia_less_silica_eV": -2.061, "slab_gap_eV": 2.851, "highest_filled_state_shares": {"O": 0.92, "Si": 0.03, "Hf": 0.0, "Th": 0.05, "Mo": 0.0}, "lowest_empty_state_shares": {"O": 0.38, "Si": 0.0, "Hf": 0.04, "Th": 0.02, "Mo": 0.56}, "threshold_shift_V": 0.771, "largest_force_left_eV_per_angstrom": 0.232, "dopants": {"Mo": {"effective_coordination_number": 4.25, "oxygen_bond_angstrom": 1.821, "share_of_its_oxygens_on_Si": 0.0, "share_of_its_oxygens_on_Hf": 0.56}, "Th": {"effective_coordination_number": 5.46, "oxygen_bond_angstrom": 2.331, "share_of_its_oxygens_on_Si": 0.47, "share_of_its_oxygens_on_Hf": 0.37}}, "Si_O_Si_bridges": 41, "oxygens_on_one_Si": 14, "O_O_bonds": 0}, "structure_from_the_learned_potentials": {"cell_angstrom": [10.5, 10.5, 30.0], "elements": "O O O Si O Si Si Si Si O O O Si O O Si O O Si O Si O O Si O Si O Si O Si O O O O O Si O O Si O Si O O O O O O Si O O O O O O O Si O Si Si Si Si O Si O O O O O Si O O O O Hf O Hf Hf O O O O O O O O O Hf Hf O O O Hf O Hf O O O O Hf O Hf O O O Hf O Hf Hf O O O O Hf Hf Hf O Hf Hf O Hf O O O Hf Hf Hf O O O Hf O Hf O O O O O O O O Hf O O O Th Th Mo O O Mo O O O O O O O O O O O Th O O O O O Th Th Th", "tags": "10100111100101111100001100001000111111010101001000010001111010110101010022122122122221112121112222212211211121221221111211112212122111212111122211111111111111111111111111", "positions_angstrom": [[2.786, 5.133, 10.278], [8.64, 5.703, 7.594], [2.701, 9.943, 8.909], [5.654, 4.928, 6.785], [6.681, 10.021, 8.894], [5.983, 0.955, 9.216], [2.779, 6.065, 14.104], [3.336, 4.464, 11.638], [1.544, 4.775, 9.292], [6.353, 4.644, 8.231], [8.553, 8.902, 7.476], [0.019, 10.037, 12.024], [1.719, 0.686, 8.575], [7.146, 9.439, 16.071], [8.21, 7.99, 12.654], [10.498, 3.163, 15.189], [4.517, 1.083, 9.963], [0.882, 8.58, 9.901], [2.967, 1.622, 6.006], [2.766, 3.223, 5.695], [8.082, 9.222, 8.974], [2.188, 3.916, 8.064], [7.658, 8.018, 10.027], [0.127, 9.913, 10.447], [8.873, 7.211, 5.447], [7.969, 4.474, 8.441], [9.904, 9.843, 5.435], [2.728, 4.519, 6.649], [5.223, 1.465, 12.446], [0.227, 0.651, 5.976], [0.451, 7.987, 6.817], [4.494, 1.259, 5.513], [7.577, 0.93, 13.273], [9.204, 10.08, 9.719], [8.372, 4.423, 9.983], [2.465, 8.446, 9.384], [0.96, 0.868, 10.023], [5.792, 7.253, 11.94], [8.563, 2.838, 6.053], [2.91, 0.36, 12.042], [8.208, 5.837, 6.024], [6.947, 1.462, 10.484], [2.876, 1.287, 7.6], [3.091, 2.838, 11.521], [8.455, 3.114, 7.667], [5.592, 3.574, 5.919], [2.5, 5.012, 12.894], [9.53, 8.482, 6.263], [0.432, 0.506, 7.592], [6.58, 5.996, 5.976], [1.726, 0.815, 5.314], [2.161, 8.968, 16.593], [4.114, 5.325, 6.91], [0.811, 6.047, 8.603], [7.326, 1.817, 5.638], [7.092, 8.228, 11.553], [6.322, 9.69, 11.724], [3.95, 1.444, 11.445], [5.605, 5.87, 12.86], [1.43, 6.865, 7.351], [6.655, 0.811, 11.978], [1.761, 5.754, 6.2], [9.588, 4.098, 11.042], [0.46, 3.963, 10.134], [8.563, 4.352, 5.368], [4.914, 4.753, 11.891], [5.712, 1.647, 7.752], [3.372, 8.038, 10.628], [5.797, 2.002, 6.181], [6.317, 7.887, 18.267], [2.737, 7.598, 7.981], [9.898, 2.016, 5.672], [8.359, 3.048, 22.872], [9.833, 10.047, 24.257], [1.267, 0.047, 14.592], [9.835, 3.048, 24.257], [1.996, 8.297, 23.154], [7.331, 8.359, 21.022], [0.629, 4.796, 24.625], [3.109, 6.547, 22.869], [8.549, 6.751, 19.11], [5.83, 6.549, 22.675], [8.688, 1.299, 24.686], [3.437, 4.798, 24.683], [8.357, 6.551, 22.873], [1.098, 0.683, 18.432], [9.7, 1.398, 18.308], [3.182, 6.457, 20.458], [0.628, 8.298, 24.628], [9.593, 1.911, 14.657], [5.829, 10.048, 22.676], [4.236, 9.737, 20.976], [4.794, 7.907, 20.517], [1.853, 4.689, 17.331], [0.582, 3.047, 22.669], [5.877, 1.297, 24.632], [3.111, 3.048, 22.869], [8.688, 8.3, 24.686], [4.583, 3.046, 24.259], [1.96, 1.386, 21.03], [7.246, 1.299, 23.161], [3.436, 1.298, 24.682], [10.484, 5.424, 17.827], [4.662, 9.213, 14.61], [7.248, 4.798, 23.159], [9.976, 0.883, 20.382], [6.512, 6.594, 19.976], [1.173, 10.163, 20.217], [0.58, 10.046, 22.67], [9.808, 3.231, 19.311], [0.58, 6.548, 22.67], [8.689, 4.8, 24.685], [0.002, 7.13, 19.043], [7.244, 8.299, 23.162], [1.998, 4.796, 23.154], [8.417, 2.551, 17.138], [8.075, 8.235, 17.369], [0.87, 3.119, 20.514], [4.891, 6.048, 16.777], [4.58, 10.047, 24.26], [4.706, 5.514, 19.723], [10.184, 8.32, 17.6], [1.888, 4.863, 21.076], [6.17, 2.841, 20.572], [1.997, 1.298, 23.153], [9.833, 6.548, 24.257], [6.988, 4.7, 20.985], [5.877, 4.797, 24.63], [2.209, 7.511, 13.662], [4.58, 6.546, 24.26], [5.832, 3.047, 22.675], [8.446, 9.989, 20.548], [2.307, 8.455, 21.075], [3.157, 9.978, 19.33], [3.435, 8.298, 24.681], [10.166, 8.767, 20.284], [0.628, 1.298, 24.625], [2.098, 3.402, 18.978], [0.717, 3.091, 16.664], [6.907, 5.018, 18.281], [8.696, 4.714, 17.305], [3.108, 10.048, 22.87], [8.357, 10.049, 22.873], [5.876, 8.298, 24.634], [3.76, 8.774, 12.686], [0.701, 1.554, 12.658], [5.398, 4.443, 17.242], [9.679, 5.284, 12.127], [6.297, 3.708, 15.956], [0.625, 9.498, 15.847], [8.276, 10.308, 18.616], [10.268, 8.254, 14.958], [4.742, 1.202, 20.519], [7.358, 1.297, 21.017], [3.687, 3.67, 17.058], [4.438, 6.32, 13.942], [2.048, 6.48, 18.817], [9.76, 0.155, 16.492], [8.224, 6.515, 16.315], [5.481, 2.956, 18.716], [1.119, 3.214, 14.056], [9.012, 6.37, 13.917], [2.254, 5.6, 15.561], [9.471, 4.45, 15.338], [9.525, 2.665, 11.752], [6.981, 5.506, 13.537], [4.796, 0.398, 17.092], [4.66, 8.803, 16.685], [3.535, 1.606, 18.46], [7.669, 1.075, 15.475]]}, "structure_after_r2SCAN": {"cell_angstrom": [10.5, 10.5, 30.0], "elements": "O O O Si O Si Si Si Si O O O Si O O Si O O Si O Si O O Si O Si O Si O Si O O O O O Si O O Si O Si O O O O O O Si O O O O O O O Si O Si Si Si Si O Si O O O O O Si O O O O Hf O Hf Hf O O O O O O O O O Hf Hf O O O Hf O Hf O O O O Hf O Hf O O O Hf O Hf Hf O O O O Hf Hf Hf O Hf Hf O Hf O O O Hf Hf Hf O O O Hf O Hf O O O O O O O O Hf O O O Th Th Mo O O Mo O O O O O O O O O O O Th O O O O O Th Th Th", "tags": "10100111100101111100001100001000111111010101001000010001111010110101010022122122122221112121112222212211211121221221111211112212122111212111122211111111111111111111111111", "positions_angstrom": [[2.79, 5.232, 10.231], [8.64, 5.703, 7.594], [2.707, 9.95, 8.93], [5.654, 4.928, 6.785], [6.681, 10.021, 8.894], [6.048, 0.981, 9.195], [3.064, 6.055, 14.092], [3.45, 4.576, 11.544], [1.559, 4.783, 9.276], [6.353, 4.644, 8.231], [8.553, 8.902, 7.476], [0.065, 9.952, 11.982], [1.719, 0.686, 8.575], [7.769, 9.478, 15.915], [8.32, 8.082, 12.617], [10.943, 3.035, 15.053], [4.592, 1.116, 9.915], [0.854, 8.551, 9.811], [2.967, 1.622, 6.006], [2.766, 3.223, 5.695], [8.082, 9.222, 8.974], [2.188, 3.916, 8.064], [7.683, 8.028, 10.028], [0.118, 9.865, 10.401], [8.873, 7.211, 5.447], [7.969, 4.474, 8.441], [9.904, 9.843, 5.435], [2.728, 4.519, 6.649], [5.302, 1.563, 12.395], [0.227, 0.651, 5.976], [0.451, 7.987, 6.817], [4.494, 1.259, 5.513], [7.648, 1.12, 13.262], [9.189, 10.103, 9.718], [8.41, 4.406, 9.975], [2.473, 8.445, 9.392], [0.938, 0.842, 10.011], [5.866, 7.376, 11.936], [8.563, 2.838, 6.053], [3.01, 0.462, 11.894], [8.208, 5.837, 6.024], [7.027, 1.534, 10.434], [2.876, 1.287, 7.6], [3.232, 2.957, 11.39], [8.455, 3.114, 7.667], [5.592, 3.574, 5.919], [2.655, 5.116, 12.836], [9.53, 8.482, 6.263], [0.432, 0.506, 7.592], [6.58, 5.996, 5.976], [1.726, 0.815, 5.314], [2.865, 8.862, 16.363], [4.114, 5.325, 6.91], [0.811, 6.047, 8.603], [7.326, 1.817, 5.638], [7.168, 8.322, 11.556], [6.451, 9.806, 11.718], [4.054, 1.558, 11.365], [5.784, 5.928, 12.751], [1.43, 6.865, 7.351], [6.752, 0.929, 11.951], [1.761, 5.754, 6.2], [9.668, 4.083, 10.984], [0.515, 3.87, 10.06], [8.563, 4.352, 5.368], [5.033, 4.885, 11.735], [5.712, 1.647, 7.752], [3.322, 8.098, 10.704], [5.797, 2.002, 6.181], [7.04, 8.036, 18.118], [2.737, 7.598, 7.981], [9.898, 2.016, 5.672], [9.337, 2.969, 22.631], [10.811, 9.968, 24.015], [1.963, -0.296, 14.13], [10.812, 2.968, 24.015], [2.973, 8.218, 22.912], [8.224, 8.385, 20.815], [1.607, 4.716, 24.383], [4.086, 6.468, 22.628], [9.232, 6.97, 18.937], [6.808, 6.47, 22.434], [9.666, 1.219, 24.444], [4.414, 4.718, 24.442], [9.335, 6.471, 22.632], [2.101, 0.713, 18.232], [10.633, 1.421, 17.992], [3.938, 6.396, 20.193], [1.606, 8.219, 24.386], [9.962, 1.795, 14.62], [6.806, 9.968, 22.434], [5.195, 9.679, 20.706], [5.655, 7.79, 20.454], [2.319, 4.565, 17.243], [1.56, 2.967, 22.427], [6.855, 1.218, 24.391], [4.089, 2.968, 22.627], [9.666, 8.22, 24.444], [5.56, 2.967, 24.018], [2.992, 1.227, 20.789], [8.224, 1.219, 22.919], [4.413, 1.219, 24.441], [10.959, 5.32, 17.642], [5.142, 9.195, 14.486], [8.225, 4.719, 22.918], [10.981, 0.822, 20.147], [7.33, 6.651, 19.779], [2.129, 10.084, 19.887], [1.557, 9.967, 22.428], [10.714, 3.121, 19.203], [1.558, 6.469, 22.429], [9.667, 4.721, 24.443], [0.679, 7.058, 18.782], [8.222, 8.22, 22.921], [2.976, 4.716, 22.912], [9.041, 2.484, 17.106], [8.802, 8.252, 17.125], [1.754, 2.911, 20.328], [5.544, 6.333, 16.618], [5.557, 9.968, 24.018], [5.426, 5.602, 19.215], [10.918, 8.186, 17.309], [2.902, 4.727, 20.856], [7.144, 2.774, 20.343], [2.974, 1.218, 22.911], [10.811, 6.469, 24.015], [7.836, 4.667, 20.759], [6.855, 4.717, 24.388], [2.467, 7.533, 13.849], [5.558, 6.467, 24.018], [6.81, 2.967, 22.433], [9.409, 9.952, 20.276], [3.243, 8.43, 20.788], [4.282, 9.874, 18.93], [4.413, 8.218, 24.44], [11.111, 8.726, 20.015], [1.606, 1.219, 24.383], [2.9, 3.282, 18.753], [1.161, 2.918, 16.556], [7.637, 5.224, 18.192], [9.16, 4.648, 16.967], [4.085, 9.968, 22.628], [9.335, 9.969, 22.631], [6.854, 8.218, 24.393], [3.837, 8.935, 12.724], [0.816, 1.471, 12.521], [5.984, 4.767, 17.249], [9.902, 5.352, 11.951], [7.086, 4.003, 16.072], [1.317, 9.278, 15.505], [9.214, 10.281, 18.353], [10.533, 8.23, 14.801], [5.737, 1.138, 20.276], [8.36, 1.233, 20.78], [4.407, 3.872, 16.924], [4.693, 6.256, 13.937], [2.67, 6.314, 18.633], [10.883, 0.089, 16.311], [8.742, 6.513, 16.095], [6.247, 3.083, 18.612], [1.596, 2.977, 13.959], [9.254, 6.425, 13.725], [2.614, 5.445, 15.513], [9.994, 4.381, 15.091], [9.604, 2.705, 11.792], [7.202, 5.524, 13.325], [5.751, 0.697, 16.672], [5.352, 8.882, 16.547], [4.48, 1.656, 18.269], [7.863, 1.187, 15.464]]}, "run_times": ["melt and quench of 2 cells with the learned potential PET-MAD, 64 runs (170 atoms): 2,316 to 6,025 s each on 4 vCPUs (AMD EPYC, Intel Xeon).", "r²SCAN relaxation, 127 runs (170 atoms): 137 to 1,621 s each on 16 vCPUs (AMD EPYC, Intel Xeon).", "HSE06 single point, 4 runs (170 atoms): 528 to 2,302 s each on 16 vCPUs (AMD EPYC, Intel Xeon)."]}